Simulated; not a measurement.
{"formula": "Ca12Al14O33", "space_group": "I-4", "property": "Seebeck coefficient against doping and temperature", "of": {"carriers": "holes"}, "method": {"name": "Boltzmann equation at a constant relaxation time, on r²SCAN's bands with spin–orbit coupling", "program": "The DFT code and BoltzTraP2 26.3.1", "known_error": "In our only tests with gaps over 1 eV in r²SCAN, on three oxides and TiCoSb, whose gaps reach 2.2 eV, it fell short of all 14 measured coefficients, typically by a third. Our checks add no k-points between the lines that a note describes, so a value can occasionally be off by several times what they show, above all where many bands cross near an edge, as in a supercell."}, "notes": ["Each mass is that of one parabolic band with as many holes and the same conductivity or Seebeck coefficient.", "The values without an axis are for grains of all orientations side by side.", "While one sign of carrier conducts, the coefficient depends on how the relaxation time changes with energy, and not on its length. The second set of values has scattering in proportion to the density of states, which in doped crystals missed measurements by more, nearly always falling short, and sometimes had the wrong sign.", "The highest power factor is sought among the dopings of 10¹⁷ to 10²¹ per cm³ that give the coefficient the carriers' own sign, and leave the Fermi level within 0.5 eV of the gap.", "Doping only moves the Fermi level in the static crystal's bands, which is crude at 10²¹ per cm³. Phonon drag and polarons are left out, and whether the crystal can be so doped or so heated isn't calculated.", "The remaining notes are on the crystal's structure and ground state.", "The gap in r²SCAN is typically 20 to 30% too narrow, by our tests."], "caution": "Some of these results are doubtful; see the notes after them.", "structure": {"cell": {"a": 12.002, "c": 11.903}, "sites": [["Ca", "4e", 0, 0, 0.3213], ["Ca", "4f", 0, 0.5, 0.5144], ["Ca", "8g", 0.1113, 0.2468, 0.1227], ["Ca", "8g", 0.1352, 0.7543, 0.6232], ["Al", "2a", 0, 0, 0], ["Al", "2c", 0, 0.5, 0.25], ["Al", "8g", 0.0165, 0.7692, 0.8567], ["Al", "8g", 0.0181, 0.7304, 0.3925], ["Al", "8g", 0.1259, 0.2504, 0.6256], ["O", "2b", 0, 0, 0.5], ["O", "8g", 0.0353, 0.192, 0.7232], ["O", "8g", 0.0373, 0.308, 0.5249], ["O", "8g", 0.058, 0.5972, 0.3411], ["O", "8g", 0.0594, 0.8932, 0.9207], ["O", "8g", 0.0675, 0.3181, 0.9364], ["O", "8g", 0.0691, 0.1938, 0.3068], ["O", "8g", 0.1473, 0.7114, 0.816], ["O", "8g", 0.1534, 0.7797, 0.4273]], "relaxed_in": "r²SCAN", "starting_structure": "a calculated one from the Alexandria database"}, "values": {"net_doping_per_cm3": [1e+18, 1e+19, 1e+20, 1e+21], "seebeck_coefficient_microvolt_per_K": {"300 K": [726, 528, 328, 113], "600 K": [729, 530, 330, 114], "900 K": [729, 531, 331, 114]}, "seebeck_coefficient_with_scattering_by_density_of_states_microvolt_per_K": {"300 K": [723, 524, 324, 110], "600 K": [727, 529, 329, 112], "900 K": [682, 529, 330, 113]}, "seebeck_coefficient_by_axis_microvolt_per_K": {"a": {"300 K": [726, 528, 328, 113], "600 K": [729, 530, 330, 113], "900 K": [729, 531, 331, 114]}, "c": {"300 K": [727, 529, 329, 114], "600 K": [730, 531, 331, 114], "900 K": [730, 532, 332, 116]}}, "conductivity_over_relaxation_time_1e18_per_ohm_m_s": {"300 K": [5.2e-05, 0.00052, 0.0051, 0.041], "600 K": [2.7e-05, 0.00027, 0.0026, 0.021], "900 K": [1.8e-05, 0.00018, 0.0018, 0.014]}, "conductivity_over_relaxation_time_by_axis_1e18_per_ohm_m_s": {"a": {"300 K": [6.2e-05, 0.00062, 0.0061, 0.049], "600 K": [3.2e-05, 0.00032, 0.0031, 0.025], "900 K": [2.1e-05, 0.00021, 0.0021, 0.017]}, "c": {"300 K": [3.3e-05, 0.00033, 0.0032, 0.026], "600 K": [1.7e-05, 0.00017, 0.0017, 0.013], "900 K": [1.1e-05, 0.00011, 0.0011, 0.009]}}, "fermi_level_below_the_valence_band_top_eV": {"300 K": [-0.2, -0.14, -0.08, -0.02], "600 K": [-0.42, -0.3, -0.18, -0.05], "900 K": [-0.64, -0.46, -0.28, -0.08]}, "conductivity_mass_in_electron_masses": {"300 K": [540, 540, 550, 690], "600 K": [1100, 1100, 1100, 1300], "900 K": [1600, 1600, 1600, 2000]}, "seebeck_mass_in_electron_masses": {"300 K": [6.1, 6.1, 5.9, 4.2], "600 K": [3.1, 3.1, 3.0, 2.1], "900 K": [2.1, 2.1, 2.0, 1.4]}, "highest_power_factor_over_relaxation_time_1e10_W_per_m_K2_s": {"300 K": 0.079, "600 K": 0.041, "900 K": 0.028}, "doping_at_that_power_factor_per_cm3": {"300 K": 4e+20, "600 K": 4e+20, "900 K": 4e+20}, "seebeck_coefficient_at_that_power_factor_microvolt_per_K": {"300 K": 207, "600 K": 206, "900 K": 206}, "gap_of_these_bands_eV": 2.25}, "ground_state": {"method": "r²SCAN", "program": "dft", "energy_above_hull_meV_per_atom": 17, "magnetic_order": "none"}, "notes_on_the_results": {"notes": ["The holes are so heavy that they may hop rather than move in bands, which the calculation assumes.", "The bands have a gap of 2.25 eV, against a gap of 2.26 eV without spin–orbit coupling.", "Within 0.3 eV of their top, the valence bands have maxima at Γ (one valley) and at Γ (one valley, 0.02 eV lower).", "The sums count the calculated bands' states within 1.2 eV of the band edges, with BoltzTraP2's limit on the Fermi function's argument (fd._FD_XMAX) set to 60. For the second set, our script finds the mean squared velocity at each energy in bins of 0.005 meV, on up to eight randomly shifted k-meshes.", "BoltzTraP2 interpolated the bands from 218 k-points that symmetry leaves distinct, and misses further points near the edges by about 1 meV. The crystal's lattice planes lie up to 8.5 Å apart, so each k-point near a band edge was put on a line of 12 across the zone, at right angles to those planes. As a check, the sums were repeated with lines of half as many, with other random shifts. That changes the given tables of Seebeck coefficients and conductivities by 1% or less, with a coefficient's size taken as at least 86 μV/K and at most 500.", "At 900 K and light doping, the undoped crystal's own electrons and holes shrink the second set's values. Those values then hang on the gap."]}, "run_times": {"this_property": ["r²SCAN+SOC single point with band energies, 3 runs (59 atoms, 16 k-points): from 1.8 min (bands at 9 k-points) to 2.7 min (bands at 18 k-points) on 16 vCPUs, summing to 6.5 min.", "r²SCAN+SOC single point with band energies, 2 runs (59 atoms, 16 k-points): 14 min (bands at 86 k-points) and 16 min (bands at 87 k-points) on 16 vCPUs (Intel Xeon).", "BoltzTraP2, band interpolation and Boltzmann transport, 2 runs (59 atoms, 14 bands): 11 s (218 irreducible k-points) and 18 s (128 irreducible k-points) on 4 vCPUs (AMD EPYC).", "BoltzTraP2, band interpolation and search for valleys (59 atoms, 14 bands, 51 irreducible k-points): 1 s on 4 vCPUs (AMD EPYC).", "Together these used 9.7 vCPU-hours."]}}